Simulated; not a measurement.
{"formula": "Sc3Ru3GeAs2", "space_group": "P-62m", "property": "relaxed structure and formation energy", "method": {"name": "r²SCAN", "program": "dft", "known_error": "On compounds other than oxides and halides in our tests, it missed measured formation enthalpies by 0.06 eV per atom and volumes by 1.6% on average. Its competing phases and elements may have used one too. Put on one zero, their energies agreed within 0.13 meV per atom in nine of ten, but about one magnetic run in fifty ended in another state."}, "notes": ["A learned potential took the relaxation's first steps, and DFT finished it. No distortion of lower symmetry was looked for, except any that an order of spins or orbitals brings, so the crystal may be unstable against one.", "The hull is built from a list of measured and predicted phases of these elements, in the same method. Most of those were relaxed by a learned potential and then loosely by DFT, which in a few left the potential's cell as it was.", "In our tests the cohesive energies of 22 transition metals missed by 0.4 eV per atom on average, and a compound carries its elements' errors in proportion.", "The states at the Fermi level are averaged over about 0.1 eV.", "Our list of phases has no other structure of this formula, so none was compared."], "structure": {"cell": {"a": 6.745, "c": 3.688}, "sites": [["Sc", "3f", 0.4081, 0, 0], ["Ru", "3g", 0.754, 0, 0.5], ["Ge", "1a", 0, 0, 0], ["As", "2d", "1/3", "2/3", 0.5]], "relaxed_in": "r²SCAN", "before_relaxation": {"source": "a calculated one from the Open Quantum Materials Database", "space_group": "P-62m", "cell": {"a": 6.778, "c": 3.711}, "sites": [["Sc", "3f", 0.409, 0, 0], ["Ru", "3g", 0.7531, 0, 0.5], ["Ge", "1a", 0, 0, 0], ["As", "2d", "1/3", "2/3", 0.5]]}}, "values": {"formation_energy_eV_per_atom": -1.049, "energy_above_hull_meV_per_atom": 0, "cohesive_energy_eV_per_atom": 5.56, "band_gap_eV": 0.0, "states_at_fermi_level_per_eV_per_atom": 0.27, "unenhanced_sommerfeld_coefficient_mJ_per_K2_per_mol_of_atoms": 0.65, "density_g_per_cm3": 7.55, "volume_Å3_per_atom": 16.14, "magnetic_order": "none", "dimensions_of_bonding": 3, "is_polar": false, "nearest_neighbours_Å": {"Ru–Ge": 2.48, "Ru–As": 2.59, "Sc–Ge": 2.75}, "neighbours": {"Sc": "1 Ge at 2.75 Å, 4 As at 2.75 Å, 6 Ru (2 at 2.97 and 4 at 3.03 Å) and 4 Sc at 3.54 Å", "Ru": "2 Ge at 2.48 Å, 2 As at 2.59 Å, 2 Ru at 2.87 Å and 6 Sc (2 at 2.97 and 4 at 3.03 Å)", "Ge": "6 Ru at 2.48 Å and 3 Sc at 2.75 Å", "As": "3 Ru at 2.59 Å and 6 Sc at 2.75 Å [AsRu₃Sc₆ tricapped trigonal prism]"}, "shortest_distances_of_other_pairs_Å": {"Ge–Ge": 3.69}, "lowest_mixture_of_other_formulas": [{"formula": "ScRuAs", "space_group": "Ima2", "share_of_atoms": 0.667, "formation_energy_eV_per_atom": -1.068, "structure_is_by_analogy": true}, {"formula": "ScRuGe", "space_group": "P-62m", "share_of_atoms": 0.333, "formation_energy_eV_per_atom": -0.849, "structure_is_from": "the Materials Project"}], "energy_above_that_mixture_meV_per_atom": -54}, "notes_on_the_results": {"notes": ["Through its 4 As, Sc shares edges with 6 Sc, and corners with 8 Sc (Sc–As–Sc 136°). That count leaves out Ru and Ge.", "The formation energy is relative to hcp Sc (ferromagnetic in r²SCAN, unlike the real metal; the moments lower that metal by about 40 meV per Sc atom), hcp Ru, diamond Ge and black As (not its usual form).", "The relaxed crystal is itself among the listed phases, one from OQMD.", "No lower state came from starting with parallel spins."]}, "run_times": {"relaxation_and_ground_state": ["The learned potential PET-MAD, first guess at the structure, which DFT may not use (9 atoms): 13 s on 4 vCPUs (AMD EPYC).", "r²SCAN single point, 5 runs (9 atoms): from 12 s (270 k-points, light settings) to 27 s (896 k-points) on 4 vCPUs (AMD EPYC), summing to 1.7 min.", "r²SCAN relaxation (9 atoms, 360 k-points, 5 steps): 31 s on 4 vCPUs (AMD EPYC).", "r²SCAN relaxation (9 atoms, 896 k-points, 4 steps): 19 s on 16 vCPUs (AMD EPYC).", "r²SCAN single point with band energies (9 atoms, 396 k-points, bands at 148 k-points): 11 s on 16 vCPUs (AMD EPYC).", "Together these used 18 vCPU-minutes."]}}